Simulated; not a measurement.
{"formula": "K3Mo10O30", "space_group": "C2/m", "property": "sound speeds, the Debye temperature, and rough estimates of the thermal conductivity", "method": {"name": "Christoffel's equation for sound, starting from the crystal as relaxed in vdW-DF2", "program": "VASP 6.6.1", "run_in": "vdW-DF2", "by_quantity": ["Debye temperature, longitudinal speed of sound, transverse speed of sound: vdW-DF2, from the elastic constants"], "in_general": "The elastic constants, from strained cells in the ground state's own method, give the speeds and the Debye temperature. Cahill's model gives the conductivity of a glass, and Slack's formula a rough one for the crystal, with no scattering calculated and the anharmonicity guessed from Poisson's ratio. In our test on 51 measured crystals, with r²SCAN's elastic constants, Slack's was typically off by a factor of 2.6, either way. The ground state's own program gives the stresses. Our own scripts fit the elastic constants to them, and apply the published formulas."}, "caution": "Some of these results are doubtful; see the notes after them.", "structure": {"cell": {"a": 18.823, "b": 7.673, "c": 10.232, "beta": 118.69}, "sites": [["K", "2a", 0, 0, 0], ["K", "4i", 0.3147, 0, 0.7763], ["Mo", "4i", 0.2722, 0, 0.3288], ["Mo", "8j", 0.079, 0.2451, 0.4523], ["Mo", "8j", 0.1377, 0.2514, 0.8482], ["O", "4e", 0.25, 0.25, 0], ["O", "4i", 0.0801, 0, 0.4852], ["O", "4i", 0.1415, 0, 0.832], ["O", "4i", 0.18, 0, 0.1665], ["O", "4i", 0.2488, 0, 0.4741], ["O", "4i", 0.3447, 0, 0.188], ["O", "4i", 0.4136, 0, 0.5137], ["O", "8j", 0.0379, 0.2528, 0.6484], ["O", "8j", 0.0896, 0.2806, 0.9534], ["O", "8j", 0.0993, 0.246, 0.305], ["O", "8j", 0.1857, 0.2596, 0.6554]], "relaxed_in": "vdW-DF2", "starting_structure": "a measured one from the Crystallography Open Database"}, "values": {"longitudinal_sound_speed_of_a_polycrystal_in_km/s": 4.82, "shear_sound_speed_of_a_polycrystal_in_km/s": 2.83, "Debye_mean_of_the_sound_speeds_in_km/s": 2.9, "highest_sound_speed_in_any_direction_in_km/s": 7.55, "lowest_sound_speed_in_any_direction_in_km/s": 2.05, "acoustic_impedance_of_a_polycrystal_in_MRayl": 19.2, "Debye_temperature_from_the_elastic_constants_in_K": 349, "least_lattice_thermal_conductivity_at_300_K_by_Cahill's_model_in_W/(m_K)": 0.87, "lattice_thermal_conductivity_at_300_K_by_Slack's_formula_in_W/(m_K)": null}, "notes_on_the_results": {"notes": ["Sound, from the elastic constants by VASP's vdW-DF2: in a polycrystal 4.82 km/s lengthwise and 2.83 in shear, from a bulk modulus of 50.0 GPa, a shear modulus of 32.0 GPa and a density of 3.99 g/cm³. Its acoustic impedance is 19.2 MRayl.", "The three waves' speeds in km/s are 3.79, 2.68 and 2.50 along a; 7.55, 3.24 and 2.30 along b; 3.90, 2.51 and 2.49 along c. Over all directions they range from 2.05 to 7.55.", "Debye temperature: 349 K, from a mean speed of 2.90 km/s, which is over the single crystal's directions and weights the slowest waves most.", "Cahill's model gives 0.87 W/(m K) at 300 K for the conductivity that its lattice would have as a glass, which is roughly the least that it could have.", "In vdW-DF2 it is a metal, whose electrons carry and scatter heat, so Slack's estimate is left out.", "A strain moves atoms by up to 0.12 Å, so a constant may depend on the strain's size."]}, "run_times": {"this_calculation": ["The learned potential PET-OMat, finite-difference Hessian to precondition DFT's relaxation, 9 runs (43 atoms): 18 to 24 s each on 4 vCPUs (AMD EPYC), summing to 3.2 min.", "VASP, vdW-DF2 relaxation in a fixed cell for the elastic constants, 9 runs (43 atoms, 245 k-points): from 2.4 h (5 steps) to 8.0 h (9 steps) on 32 vCPUs (AMD EPYC), summing to 43 h.", "VASP, vdW-DF2 single point for the elastic constants (43 atoms, 245 k-points): 39 min on 32 vCPUs (AMD EPYC).", "Together these used 1395 vCPU-hours."]}}